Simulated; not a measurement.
{"formula": "YCoB4", "space_group": "I4/mmm", "property": "optical response and colour of a metal", "method": {"name": "r²SCAN", "program": "dft", "known_error": "In our tests on 21 metals, its reflectance near 633 nm missed the measured one by 4 percentage points in the median, but by 19 to 28 in copper, TiN and AuAl₂, and in an earlier test by 38 in VN."}, "notes": ["The spectrum is that of independent particles, without local fields or spin–orbit coupling. The free electrons' damping isn't calculated, but taken as 0.1 eV. The transitions between bands are smeared by 0.1 eV, and their lifetimes, which would smooth peaks and dips, are left out.", "A reflectance is a flat surface's at normal incidence, and the colour is that of its mirror reflection in daylight. They and ε are means over polarisations. The film is free-standing and has that mean ε, and the sunlight is AM1.5G. The sphere is far smaller than the wavelength, and a value for a range is a mean over photon energy.", "The lowest plasmon is taken as the first energy at which ε₁ rises through zero with an ε₂ under 2, or under 5 if that zero is sharp. The strongest peak of energy loss can lie far higher. Over 8 eV ε₁ often grazes zero, so the plasmon can be many eV wide, and another zero could have counted. Its energy hasn't been tested against measurement."], "values": {"unscreened_plasma_energy_of_free_electrons_eV": 1.81, "polarisation_of_plasmon_and_onset": "none, as they are those of the mean ε", "lowest_plasmon_eV": 19.79, "interband_onset_eV": null, "reflectance_percent": {"450 nm": 43, "550 nm": 50, "633 nm": 53, "650 nm": 52}, "permittivity_at_633_nm": {"ε1": 6.9, "ε2": 25}, "interband_ε2": {"0.5 eV": 32, "0.75 eV": 17, "1 eV": 20, "1.25 eV": 23, "1.5 eV": 20, "2 eV": 25, "3 eV": 9.9, "5 eV": 7.6}, "colour_CIELAB": {"L*": 76, "a*": 1, "b*": 7, "C*": 8}, "sunlight_absorbed_by_an_opaque_piece_percent": 51, "daylight_through_a_10_nm_film_percent": 25, "width_of_hyperbolic_range_eV": 0.0, "absorption_of_a_small_sphere_in_water_um2_per_um3": {"400 to 700 nm": 16, "700 to 1350 nm": 4.1}, "mean_interband_ε2_from_800_to_2500_nm": 21}, "structure": {"cell": {"a": 7.52, "c": 8.431}, "sites": [["Y", "4d", 0, 0.5, 0.25], ["Y", "4e", 0, 0, 0.2921], ["Co", "8i", 0.2261, 0, 0], ["B", "16l", 0.223, 0.3879, 0], ["B", "16m", 0.2298, 0.2298, 0.1505]], "relaxed_in": "r²SCAN", "starting_structure": "a guess, made by putting other elements into another crystal's structure, and relaxing or resizing it with learned potentials"}, "ground_state": {"method": "r²SCAN", "program": "dft", "energy_above_hull_meV_per_atom": 0, "magnetic_order": "none"}, "notes_on_the_results": {"notes": ["The mean ε₁ first rises through zero at 0.29 eV, but with an ε₂ of 51 that is too damped to count as a plasmon. The lowest zero that is sharp, or has little loss, is the plasmon at 19.79 eV.", "Up to 8 eV, the mean ε₂ of the transitions between bands has a local peak of 24 at 2.0 eV. It is already over 1 at 0.3 eV, the lowest energy that is looked at, so no onset is given. A clear window, in which it stays under 1 just above the plasmon, is looked for only where the plasmon lies under 5 eV.", "At 633 nm, by axis, ε is 7.0 + 28i across c and 6.7 + 17i along c. Depending on the polarisation, it reflects 56% across c and 46% along c, a contrast of 10 points.", "The absorption of a small sphere of it in water has no strong, clear peak between 0.5 and 5 eV, but rises to 46 μm² per μm³ by 5 eV. The sphere's plasmon needs ε₁ near −3.5 and a small ε₂.", "From 2.08 eV to 2.59 eV, ε₁ is negative for one polarisation and positive for another, and that is the widest of several such stretches. But to count as hyperbolic it has to be larger in size than ε₂ in both, and no such range is 0.05 eV wide. Within that stretch it comes nearest at 2.20 eV, where ε is −2.7 + 20i across c and 4.5 + 13i along c."]}, "run_times": {"this_property": ["r²SCAN single point with independent-particle optics (24 atoms, 256 k-points, 202 bands, k·p interpolation between the k-points): 1.7 min on 4 vCPUs (Intel Xeon)."]}}